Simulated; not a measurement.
{"formula": "Hf3Ta3FeGa2", "space_group": "P-62m", "property": "magnetocrystalline anisotropy and orbital moments", "method": {"name": "r²SCAN with spin–orbit coupling, in the projected form, by second variation, summed by tetrahedra", "program": "dft", "known_error": "On 20 ferromagnetic metals in our tests, given their measured structures and orders, it had the measured easy direction for 16 and the anisotropy constant within a factor of two for 10, but another order can reverse its sign. r²SCAN has no unique form for spins that can tilt. On 60 random magnets with small cells, in the DFT code but with smearing, older PAW data and coarser k-meshes, the spin–orbit part in its multicollinear form, which we trust less, differed from the projected form's by a median of 21%, and had the other sign for 6. In the projected form, second variation came within 10% of self-consistent runs for 56 of the 58 of those that had both."}, "notes": ["With so heavy an element, second variation can be a third off a self-consistent result.", "The anisotropy is for 0 K, and includes the dipolar energy. We haven't tested the orbital moments against measurements.", "The remaining notes are on the crystal's structure and ground state.", "r²SCAN puts the magnetic metals Cr, Fe and Co too low in energy beside many of their compounds, so one that has been made can seem unstable, most of all where that element is among its competing phases."], "caution": "The crystal's structure or ground state is in some doubt; see the notes after the results.", "values": {"anisotropy_constant_MJ_per_m3": 0.13, "anisotropy_energy_meV_per_magnetic_atom": 0.13, "easy_axis": "c", "hard_axis": "[120]", "direction_is_clear_of_the_k_point_error": true, "orbital_moments_μB": {"spins along c": {"Ta": -0.007, "Fe": 0.014}, "spins along a": {"Ta": -0.006, "Fe": 0.02}}}, "structure": {"cell": {"a": 7.521, "c": 3.256}, "sites": [["Hf", "3f", 0.4022, 0, 0], ["Ta", "3g", 0.7525, 0, 0.5], ["Fe", "1a", 0, 0, 0], ["Ga", "2d", "1/3", "2/3", 0.5]], "relaxed_in": "r²SCAN", "starting_structure": "a calculated one from the Open Quantum Materials Database"}, "ground_state": {"method": "r²SCAN", "program": "dft", "energy_above_hull_meV_per_atom": 55, "magnetic_order": "antiferromagnetic", "kind_of_order_is_decided_in_this_method": false}, "notes_on_the_results": {"notes": ["In the calculated order, spins are parallel out to 6.51 Å, and opposed in 2/3 of the Fe–Fe pairs at 7.52 Å and in 2/3 at 8.19 Å. The real crystal's pattern can be another.", "Spin–orbit coupling is added to the collinear state by second variation. In r²SCAN the spin moments within atomic spheres are Ta ±0.04, Fe ±0.52 μB.", "The easiest direction is c. Spins along a cost 0.130 meV per magnetic atom more, and along [120], the hardest, 0.155. The barrier between the first two is K = 0.130 MJ/m³, to within about 0.023 from the k-points and how they are summed. The order has less symmetry than the crystal, and this is for the domain whose spins are reversed by the shortest step along [110] and kept by that along a.", "In meV per magnetic atom, the energy along a less that along c is made of +0.147 from spin–orbit coupling in second variation with smearing, −0.018 from removing the smearing and +0.001 from the dipolar fields between the atoms (without a sample's shape). Half the change in each element's spin–orbit energy is Hf +0.008, Ta +0.208, Fe −0.008, Ga −0.004. That splits what two elements cause together equally between them, and would add up to the first part if second order were exact. Here the shares add up to +0.203, which is far from it, so they are at best a rough guide to which element causes the anisotropy.", "Orbital moments are means over a site's atoms, projected on orthogonalised (Löwdin) atomic orbitals, in second variation, and positive where parallel to the atom's spin.", "The dipolar part is summed over the spin density of the run without spin–orbit coupling. It leaves out each atom's field on itself, taking an atom to be all the points that lie nearest to it.", "In its projected form, r²SCAN sees the spin density only along the direction that is being tested, so a tilt of the spins away from that direction has no exchange field.", "The finest k-mesh has 1,296 points. The directions' energies are summed on it by tetrahedra, which have no smearing but converge more slowly with the k-mesh. The density, the spin and orbital moments and the elements' shares have a Gaussian smearing of 0.1 eV. The PAW data and the cutoff, of 561 eV, are the defaults of the DFT code.", "The remaining notes are on the crystal's structure and ground state.", "DFT often gives a metal weak moments that the real one lacks, so this one's may not be real."]}, "run_times": {"this_property": ["r²SCAN single point (18 atoms, 162 k-points, spin-polarised): 51 s on 16 vCPUs (Intel Xeon).", "NumPy and SciPy, dipolar sum over the spin density: 5 s on 16 vCPUs (Intel Xeon).", "r²SCAN single point with force-theorem magnetic anisotropy, continued from the converged state (18 atoms, 162 k-points, 1,296-point k-mesh for the non-self-consistent bands, spin-polarised): 13 min on 16 vCPUs (Intel Xeon).", "Together these used 3.8 vCPU-hours."]}}